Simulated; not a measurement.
{"material": "P4₁2₁2 Ti₅Si₄(001) on P4/mmm BaNb₄O₆(001)", "family": "joints between two conductors", "design": {"substrate": "BaNb4O6", "film": "Ti5Si4", "fit": 1}, "method": "One abrupt interface between two stoichiometric slabs in vacuum, at 0 K, with the film strained to the substrate. Indices are on the axes of each space group's standard setting. Each crystal was relaxed beforehand in r²SCAN+rVV10 in VASP. The learned potential PET-MAD ranked its faces and endings, and with D3 chose the arrangement, and but for magnetic metals and some other magnets set the film's thinning and inner displacements and each slab's far face, which DFT holds as they are. r²SCAN+rVV10 in our DFT code (PAW, 480 eV, dipole correction) relaxed up to 6 Å on each side of the interface, and the same atoms of each slab alone, for up to three pairs of endings. The values are those of the pair with the highest work of separation less the cost of its two cuts, which is the potential's less what the bare slabs gain in DFT.", "check_against_measurements": {"summary": "The works were compared with published values for 30 pairs. The 6 pairs of solid elements, whose values rest on estimated surface energies, were 0.27 J/m² off (root mean square), but the 24 of a metal on a carbide, nitride or boride, mostly measured as liquid drops and then raised by 28% (the median by which the solid metals' calculated surface energies exceed their liquids' measured surface tensions), were 1.3 J/m² too high on average, and their differences hardly beat predicting none (1.15 against 1.26 J/m²). The work functions of 41 faces, nearly all of elements, were 0.31 eV off, and 0.11 eV too low on average. Works between other compounds, and the distance, are unchecked. About a fifth of the library was added after this comparison: most of its magnets, ordered alloys and semimetals, every crystal of over 24 atoms, and those with Pr, Nd or a noble gas.", "properties": {"work of separation": {"bar": "missed, with an error in a change of 1.18 J/m², against a bar of 0.45 and 1.44 for predicting no change", "least_change_taken_as_resolved": "1.45 J/m²"}, "contact potential": {"bar": "missed, with an error in a change of 0.41 eV, against a bar of 0.30 and 0.82 for predicting no change", "least_change_taken_as_resolved": "0.45 eV"}}}, "warnings": ["Only those faces of Ti₅Si₄ that have small cells were tried, so it may have one of lower energy.", "Nothing tests how far the two crystals would react in time, or whether this interface could be grown. Other faces, endings or oxygen contents can give very different values."], "substrate": {"formula": "BaNb4O6", "space_group": "P4/mmm", "lattice_lengths_A": [4.181, 4.181, 8.195], "face": "(001)", "cells_in_the_ending": 1, "outer_planes_before_relaxing": "NbO₂, Nb₂O at 2.1 Å", "on_the_relaxed_bare_face": "each element's outermost atom lies at a depth of 0.0 Å for O, 0.1 Å for Nb and 6.2 Å for Ba", "bare_work_function_eV": 3.16}, "film": {"formula": "Ti5Si4", "space_group": "P4_12_12", "lattice_lengths_A": [6.679, 6.679, 12.144], "face": "(001)", "cells_in_the_ending": 1, "outer_planes_before_relaxing": "Ti, Ti at 0.4 Å, Si₂ at 0.9 Å, Ti₂ at 1.5 Å", "on_the_relaxed_bare_face": "each element's outermost atom lies at a depth of 0.0 Å for Ti and 0.4 Å for Si", "note": "The lattice lengths are the unstrained crystal's, and the bare levels the strained film's.", "bare_work_function_eV": 3.57}, "fit": "2 cells of Ti₅Si₄(001) on 5 of BaNb₄O₆(001), with [1-10] along [120], in 87.4 Å² and 182 atoms; the film is strained by −1.0% and −1.0% in the plane and +0.6% along its normal", "values": {"work_of_separation_J_per_m2": 1.99, "shortest_distance_across_A": 1.9, "contact_potential_eV": 0.41}, "standard_errors": {"work_of_separation_J_per_m2": 0.01, "contact_potential_eV": 0.23, "shortest_distance_across_A": 0.08}, "definitions": {"work_of_separation_J_per_m2": "The energy to part the interface into two relaxed slabs, with the film still strained.", "shortest_distance_across_A": "The shortest distance between an atom of the substrate and one of the film.", "contact_potential_eV": "The film's work function less the substrate's, on the bare faces that join.", "standard_errors": "Rough allowances for tied endings, a field in a slab, charge in r²SCAN's bands or a semimetal's gap on the k-mesh. They aren't statistical, and leave out the method's own error."}, "search": ["the learned potential PET-MAD, with D3's dispersion, relaxed 96 placings of 6 pairs of endings, and has a work of separation of 2.11 J/m² for this one", "BaNb₄O₆ ends, before relaxing and in one cell of its face, in NbO₂, Nb₂O at 2.1 Å", "Ti₅Si₄ ends, before relaxing and in one cell of its face, in Ti, Ti at 0.4 Å, Si₂ at 0.9 Å, Ti₂ at 1.5 Å", "Ti₅Si₄ is chiral, and the search may have laid it in either hand"], "other_endings": ["in the same DFT with Ti₅Si₄ ending in Si, Ti at 0.4 Å, Ti at 0.8 Å, Ti at 1.2 Å (the cut goes through a plane of Si₂, and leaves it partly filled, with Si), which ranks 0.17 J/m² behind: contact potential +0.86 eV and work of separation 1.96 J/m², with a bare work function of 4.02 eV for Ti₅Si₄ and Si–O nearest across (its joined cell's furthest atom, of Si, moved 0.68 Å)", "in the same DFT with Ti₅Si₄ ending in Ti, Si₂ at 0.5 Å, Ti₂ at 1.1 Å, Si₂ at 1.8 Å, which ranks 0.30 J/m² behind: contact potential +1.26 eV and work of separation 1.68 J/m², with a bare work function of 4.42 eV for Ti₅Si₄ and Si–O nearest across (its joined cell's furthest atom, of Nb, moved 0.61 Å)", "another pair of endings ties with the first, in this ranking or in the potential's alone, so its values could have come first"], "bonding": "shortest distance across 1.90 Å (Ti–O, the film's atom first); contacts within 1.17 times their covalent radii and 0.7 Å of both atoms' shortest: Ti–O 4.6 per nm² at 1.90–2.07 Å, Si–Nb 3.4 per nm² at 2.68–2.81 Å, Ti–Nb 2.3 per nm² at 3.31–3.37 Å", "structure": {"cell_A": [[4.181, 8.362, 0.0], [-8.362, 4.181, 0.0], [0.0, 0.0, 40.96]], "symbols": "Ba O O O Nb Nb Nb O Nb O O Ba O O O Nb Nb Nb O Nb O O Ba O O O Nb Nb Nb O Nb O O Ba O O O Nb Nb Nb O Nb O O Ba O O O Nb Nb Nb O Nb O O Ba O O O Nb Nb Nb O Nb O O Ba O O O Nb Nb Nb O Nb O O Ba O O O Nb Nb Nb O Nb O O Ba O O O Nb Nb Nb O Nb O O Ba O O O Nb Nb Nb O Nb O O Ti Si Si Ti Ti Si Si Ti Ti Ti Si Si Ti Ti Si Si Ti Ti Ti Si Si Ti Ti Si Si Ti Ti Ti Si Si Ti Ti Si Si Ti Ti Ti Si Si Ti Ti Si Si Ti Ti Ti Si Si Ti Ti Si Si Ti Ti Ti Si Si Ti Ti Si Si Ti Ti Ti Si Si Ti Ti Si Si Ti Ti", "substrate_atoms": 110, "positions_from_the_learned_potential_A": [[-4.18, 4.18, 6.77], [-2.1, 6.27, 6.66], [-4.18, 6.27, 8.61], [-2.09, 4.18, 8.61], [-2.09, 6.27, 8.7], [-4.18, 6.27, 10.74], [-2.09, 4.18, 10.74], [-4.18, 4.18, 10.72], [-2.09, 6.27, 12.76], [-4.18, 6.27, 12.85], [-2.09, 4.18, 12.85], [-4.18, 4.18, 14.84], [-2.09, 6.27, 14.84], [-4.18, 6.26, 16.8], [-2.09, 4.18, 16.88], [-2.09, 6.27, 16.9], [-4.17, 6.28, 18.93], [-2.09, 4.15, 19.02], [-4.18, 4.18, 18.95], [-2.25, 6.3, 21.03], [-4.26, 6.36, 21.0], [-2.05, 4.14, 21.19], [-4.18, 8.36, 6.77], [-2.1, 10.45, 6.66], [-4.18, 10.45, 8.61], [-2.09, 8.36, 8.61], [-2.09, 10.45, 8.7], [-4.18, 10.45, 10.74], [-2.09, 8.36, 10.74], [-4.18, 8.36, 10.72], [-2.09, 10.45, 12.76], [-4.18, 10.45, 12.85], [-2.09, 8.36, 12.85], [-4.18, 8.36, 14.84], [-2.09, 10.45, 14.84], [-4.18, 10.46, 16.87], [-2.09, 8.36, 16.74], [-2.09, 10.46, 16.9], [-4.16, 10.44, 19.0], [-2.09, 8.33, 18.84], [-4.18, 8.36, 18.89], [-1.96, 10.34, 21.12], [-4.11, 10.33, 21.18], [-2.13, 8.32, 20.84], [-8.36, 4.18, 6.77], [-6.28, 6.27, 6.66], [-0.0, 2.09, 8.61], [-6.27, 4.18, 8.61], [-6.27, 6.27, 8.7], [-0.0, 2.09, 10.74], [-6.27, 4.18, 10.74], [-4.18, 12.54, 10.72], [-6.27, 6.27, 12.76], [0.0, 2.09, 12.85], [-6.27, 4.18, 12.85], [0.0, 0.0, 14.84], [-6.27, 6.27, 14.84], [0.0, 2.1, 16.78], [-6.28, 4.18, 16.81], [-6.27, 6.27, 16.9], [-0.02, 2.09, 18.9], [-6.26, 4.2, 18.92], [-4.17, 12.53, 18.93], [-6.32, 6.43, 20.99], [-0.02, 2.11, 20.91], [-6.3, 4.19, 20.99], [0.0, 4.18, 6.77], [2.09, 6.27, 6.66], [-0.0, 6.27, 8.61], [2.09, 4.18, 8.61], [2.09, 6.27, 8.7], [-0.0, 6.27, 10.74], [-6.27, 8.36, 10.74], [-0.0, 4.18, 10.72], [2.09, 6.27, 12.76], [0.0, 6.27, 12.85], [2.09, 4.18, 12.85], [0.0, 4.18, 14.84], [2.09, 6.27, 14.84], [0.01, 6.26, 16.82], [-6.27, 8.37, 16.84], [2.1, 6.27, 16.91], [-0.03, 6.28, 18.94], [2.08, 4.19, 18.96], [-0.01, 4.19, 18.94], [2.16, 6.29, 21.17], [-0.02, 6.37, 21.0], [2.07, 4.25, 21.09], [0.0, 8.36, 6.77], [-2.1, 2.09, 6.66], [-4.18, 2.09, 8.61], [2.09, 8.36, 8.61], [-2.09, 2.09, 8.7], [-0.0, 10.45, 10.74], [2.09, 8.36, 10.74], [-0.0, 8.36, 10.72], [-2.09, 2.09, 12.76], [0.0, 10.45, 12.85], [2.09, 8.36, 12.85], [0.0, 8.36, 14.84], [-2.09, 2.09, 14.84], [-4.18, 2.1, 16.83], [2.09, 8.35, 16.81], [-2.09, 2.09, 16.91], [-4.11, 2.08, 18.96], [2.11, 8.39, 18.94], [0.01, 8.36, 18.89], [-2.08, 1.99, 20.97], [0.06, 10.4, 21.06], [2.15, 8.35, 21.01], [1.06, 9.23, 34.2], [3.38, 8.1, 34.3], [0.88, 4.11, 33.91], [2.13, 6.14, 33.44], [0.03, 1.89, 33.37], [-2.22, 2.61, 32.71], [-6.05, 5.39, 32.64], [-3.11, 11.34, 32.37], [2.52, 8.52, 31.86], [-0.16, 9.86, 31.41], [-3.13, 4.05, 31.08], [-7.72, 5.29, 30.96], [-1.26, 2.51, 30.35], [0.87, 6.71, 30.3], [0.15, 4.45, 29.76], [1.46, 9.03, 29.58], [-4.41, 11.98, 29.21], [-3.69, 2.96, 28.82], [-7.14, 6.51, 28.42], [-1.28, 3.56, 28.04], [1.61, 7.36, 27.89], [0.23, 5.43, 27.37], [-1.9, 1.31, 27.23], [-7.98, 4.77, 26.74], [-0.05, 10.28, 26.5], [-2.93, 4.37, 26.19], [-0.22, 3.0, 25.74], [-5.85, 5.81, 25.4], [-2.89, 11.67, 25.07], [-2.51, 2.11, 24.8], [-0.66, 0.52, 24.37], [1.45, 4.61, 23.99], [2.16, 6.94, 23.78], [0.72, 2.33, 23.43], [-1.75, 4.08, 23.2], [-6.52, 4.34, 22.86], [-5.21, 7.14, 34.2], [-2.89, 6.01, 34.3], [-1.21, 10.38, 33.91], [-4.14, 4.05, 33.44], [-2.06, 8.16, 33.37], [-4.31, 8.89, 32.71], [0.22, 7.48, 32.64], [-1.02, 5.07, 32.37], [-3.75, 6.43, 31.86], [-6.44, 7.77, 31.41], [-5.22, 10.32, 31.08], [-1.45, 7.38, 30.96], [-3.35, 8.78, 30.35], [-5.4, 4.62, 30.3], [-1.94, 10.72, 29.76], [-4.81, 6.94, 29.58], [-2.32, 5.7, 29.21], [-5.78, 9.23, 28.82], [-0.87, 8.6, 28.42], [-3.37, 9.83, 28.06], [-4.65, 5.27, 27.88], [-6.04, 3.35, 27.38], [-3.98, 7.58, 27.26], [-1.71, 6.87, 26.72], [-6.33, 8.16, 26.5], [-5.03, 10.61, 26.23], [-2.32, 9.28, 25.8], [0.38, 7.96, 25.38], [-0.73, 5.44, 25.04], [-4.6, 8.31, 24.87], [-2.71, 6.8, 24.33], [-4.85, 2.62, 24.06], [-4.13, 4.93, 23.71], [-1.53, 8.76, 23.41], [-3.86, 10.19, 23.25], [-0.18, 6.64, 22.88]], "relaxed_positions_A": [[-4.18, 4.18, 6.77], [-2.1, 6.27, 6.66], [-4.18, 6.27, 8.61], [-2.09, 4.18, 8.61], [-2.09, 6.27, 8.7], [-4.18, 6.27, 10.74], [-2.09, 4.18, 10.74], [-4.18, 4.18, 10.72], [-2.09, 6.27, 12.76], [-4.18, 6.27, 12.85], [-2.09, 4.18, 12.85], [-4.18, 4.18, 14.84], [-2.09, 6.27, 14.84], [-4.18, 6.27, 16.8], [-2.09, 4.18, 16.89], [-2.09, 6.27, 16.93], [-4.2, 6.27, 18.91], [-2.09, 4.19, 19.01], [-4.18, 4.18, 18.98], [-2.27, 6.26, 21.06], [-4.27, 6.35, 20.99], [-2.04, 4.14, 21.15], [-4.18, 8.36, 6.77], [-2.1, 10.45, 6.66], [-4.18, 10.45, 8.61], [-2.09, 8.36, 8.61], [-2.09, 10.45, 8.7], [-4.18, 10.45, 10.74], [-2.09, 8.36, 10.74], [-4.18, 8.36, 10.72], [-2.09, 10.45, 12.76], [-4.18, 10.45, 12.85], [-2.09, 8.36, 12.85], [-4.18, 8.36, 14.84], [-2.09, 10.45, 14.84], [-4.18, 10.46, 16.88], [-2.09, 8.36, 16.76], [-2.09, 10.45, 16.93], [-4.16, 10.45, 19.0], [-2.08, 8.35, 18.86], [-4.18, 8.37, 18.94], [-1.94, 10.32, 21.13], [-4.1, 10.35, 21.17], [-2.1, 8.29, 20.86], [-8.36, 4.18, 6.77], [-6.28, 6.27, 6.66], [-0.0, 2.09, 8.61], [-6.27, 4.18, 8.61], [-6.27, 6.27, 8.7], [-0.0, 2.09, 10.74], [-6.27, 4.18, 10.74], [-4.18, 12.54, 10.72], [-6.27, 6.27, 12.76], [0.0, 2.09, 12.85], [-6.27, 4.18, 12.85], [0.0, 0.0, 14.84], [-6.27, 6.27, 14.84], [0.0, 2.1, 16.79], [-6.27, 4.18, 16.83], [-6.27, 6.28, 16.93], [0.0, 2.09, 18.9], [-6.27, 4.18, 18.94], [-4.17, 12.53, 18.96], [-6.34, 6.43, 21.04], [-0.03, 2.09, 20.91], [-6.29, 4.18, 20.99], [0.0, 4.18, 6.77], [2.09, 6.27, 6.66], [-0.0, 6.27, 8.61], [2.09, 4.18, 8.61], [2.09, 6.27, 8.7], [-0.0, 6.27, 10.74], [-6.27, 8.36, 10.74], [-0.0, 4.18, 10.72], [2.09, 6.27, 12.76], [0.0, 6.27, 12.85], [2.09, 4.18, 12.85], [0.0, 4.18, 14.84], [2.09, 6.27, 14.84], [0.0, 6.26, 16.83], [-6.27, 8.37, 16.83], [2.1, 6.27, 16.93], [-0.0, 6.27, 18.95], [2.09, 4.21, 18.94], [-0.0, 4.19, 18.96], [2.17, 6.3, 21.19], [-0.02, 6.35, 21.01], [2.07, 4.26, 21.04], [0.0, 8.36, 6.77], [-2.1, 2.09, 6.66], [-4.18, 2.09, 8.61], [2.09, 8.36, 8.61], [-2.09, 2.09, 8.7], [-0.0, 10.45, 10.74], [2.09, 8.36, 10.74], [-0.0, 8.36, 10.72], [-2.09, 2.09, 12.76], [0.0, 10.45, 12.85], [2.09, 8.36, 12.85], [0.0, 8.36, 14.84], [-2.09, 2.09, 14.84], [-4.18, 2.1, 16.82], [2.1, 8.36, 16.81], [-2.09, 2.09, 16.93], [-4.16, 2.09, 18.93], [2.1, 8.36, 18.92], [0.01, 8.36, 18.93], [-2.07, 2.0, 21.02], [0.07, 10.43, 21.02], [2.11, 8.36, 20.99], [1.02, 9.22, 34.25], [3.34, 8.09, 34.34], [0.84, 4.09, 33.96], [2.09, 6.13, 33.48], [-0.02, 1.87, 33.42], [-2.26, 2.6, 32.75], [-6.09, 5.38, 32.69], [-3.15, 11.33, 32.42], [2.48, 8.51, 31.9], [-0.21, 9.85, 31.46], [-3.17, 4.04, 31.13], [-7.76, 5.28, 31.0], [-1.31, 2.49, 30.39], [0.82, 6.69, 30.35], [0.11, 4.44, 29.81], [1.42, 9.02, 29.62], [-4.46, 11.96, 29.26], [-3.73, 2.94, 28.87], [-7.18, 6.5, 28.47], [-1.32, 3.56, 28.08], [1.56, 7.35, 27.92], [0.18, 5.42, 27.39], [-1.94, 1.3, 27.28], [-8.02, 4.76, 26.76], [-0.08, 10.27, 26.55], [-2.95, 4.39, 26.23], [-0.27, 3.0, 25.79], [-5.9, 5.81, 25.42], [-2.94, 11.69, 25.1], [-2.56, 2.11, 24.88], [-0.74, 0.53, 24.38], [1.4, 4.59, 24.04], [2.13, 6.92, 23.79], [0.63, 2.34, 23.42], [-1.78, 4.03, 23.18], [-6.56, 4.34, 22.87], [-5.25, 7.13, 34.25], [-2.93, 6.0, 34.34], [-1.25, 10.37, 33.96], [-4.18, 4.04, 33.48], [-2.11, 8.15, 33.42], [-4.35, 8.87, 32.75], [0.18, 7.47, 32.69], [-1.06, 5.06, 32.42], [-3.79, 6.42, 31.9], [-6.48, 7.76, 31.46], [-5.26, 10.31, 31.13], [-1.49, 7.37, 31.0], [-3.4, 8.76, 30.39], [-5.45, 4.6, 30.35], [-1.98, 10.71, 29.81], [-4.85, 6.93, 29.62], [-2.37, 5.69, 29.26], [-5.82, 9.21, 28.87], [-0.91, 8.59, 28.47], [-3.41, 9.82, 28.1], [-4.7, 5.26, 27.92], [-6.09, 3.34, 27.41], [-4.03, 7.57, 27.3], [-1.75, 6.85, 26.76], [-6.36, 8.16, 26.55], [-5.06, 10.63, 26.27], [-2.37, 9.28, 25.84], [0.35, 7.93, 25.43], [-0.79, 5.45, 25.04], [-4.65, 8.35, 24.93], [-2.79, 6.82, 24.34], [-4.89, 2.6, 24.13], [-4.16, 4.89, 23.75], [-1.56, 8.77, 23.43], [-3.88, 10.22, 23.23], [-0.21, 6.67, 22.89]], "largest_force_eV_per_A": 0.058}, "run_times": ["structure search with the learned potential PET-MAD and D3 (182 atoms): 397 s on 16 vCPUs (Intel Xeon).", "r²SCAN+rVV10 relaxation of a slab in our DFT code, 7 runs (72 to 182 atoms): 72 to 1,363 s each on 16 vCPUs (AMD EPYC, Intel Xeon).", "r²SCAN+rVV10 single point of a slab in our DFT code, 3 runs (182 atoms): 159 to 370 s each on 60 vCPUs (AMD EPYC, Intel Xeon).", "r²SCAN+rVV10 single point of a slab in our DFT code, 4 runs (72 to 110 atoms): 64 to 103 s each on 16 vCPUs (AMD EPYC, Intel Xeon)."]}